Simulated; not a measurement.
{"formula": "Ca5MgCu4", "space_group": "C2/m", "property": "orbital make-up of the electronic states", "method": {"name": "r²SCAN, with Löwdin's projections of the states", "program": "our DFT code", "known_error": "In our tests on 61 crystals, our DFT code and VASP agreed within 0.05 eV on a centre and 1 point on a share nine times in ten, but another choice of orbitals often changes a share by 10 to 60% of itself, and typically moves a centre by 0.1 eV, or by 0.3 for an early metal's d and 0.7 for a metal's p."}, "notes": ["Our DFT code projects the states on free atoms' orbitals, made orthogonal by Löwdin's method, and our own script averages over energy, so counts and shares are approximate.", "A shell's centre is the mean energy of the middle 80% of its filled states, over all its element's atoms, and its marks are the means around their 10% and 90% points. Its count includes its share of the bonds, so a formally empty shell has one too.", "Energies are from the Fermi level, and states are counted down to −12 eV. A shell may have gaps between its marks, so its centre is a mean and needn't be a level. Weight in a distant band can pull a mark far out, and the centre too.", "Densities of states are of both spins, and are converged to about 5%, except beside narrow peaks and in dips. Those at the Fermi level are averaged over about 0.1 eV, so beside a steep edge they take in its tail.", "The empty d shell of Ca is projected on for the shares, and not for the counts.", "The d shell of Ca is wide enough to take in part of the neighbours' states, so its weight at the Fermi level can be too high."], "caution": "Some of these results are doubtful; see the notes after them.", "structure": {"cell": {"a": 18.341, "b": 4.139, "c": 7.619, "beta": 111.92}, "sites": [["Ca", "2a", 0, 0, 0], ["Ca", "4i", 0.3086, 0, 0.9067], ["Ca", "4i", 0.353, 0, 0.4682], ["Mg", "2c", 0, 0, 0.5], ["Cu", "4i", 0.1235, 0, 0.8056], ["Cu", "4i", 0.4571, 0, 0.2546]], "relaxed_in": "r²SCAN", "starting_structure": "a calculated one from the Alexandria database"}, "values": {"filled_shells": {"Cu 3d": {"electrons_per_atom": 9.9, "centre_eV": -3.11, "lower_mark_eV": -3.7, "upper_mark_eV": -2.4}}, "states_at_the_fermi_level_per_eV_per_atom": 0.61, "mean_states_per_eV_per_atom_in_ranges_from_the_fermi_level": {"−1.5 to 0 eV": 0.46, "−0.3 to 0 eV": 0.59, "0 to 0.3 eV": 0.62, "0 to 1.5 eV": 0.82}, "shares_at_the_fermi_level_percent": {"Ca 3d": 46, "Cu 3d": 4, "the rest": 50}, "states_at_the_fermi_level_per_eV_per_atom_of_its_element": {"Ca 3d": 0.57, "Cu 3d": 0.055}}, "ground_state": {"method": "r²SCAN", "program": "our DFT code", "energy_above_hull_meV_per_atom": 60, "magnetic_order": "none"}, "notes_on_the_results": {"notes": ["Within 1.5 eV of the Fermi level the density of states, per eV and atom and averaged over about 0.1 eV, is highest (0.98) at +1.25 eV. Within 1.5 eV of the Fermi level it is lowest (0.38) at the lower end of that range.", "The rest of the states lies in shells that aren't named, such as most elements' outer s, or in no orbital, as between the atoms. At the Fermi level it is so large that the named shells are a poor description. Most metals' empty p shells aren't projected on, so their neighbours' counts and shares take in part of that weight."]}, "run_times": {"this_property": ["Our DFT code, r²SCAN single point with density of states, 2 runs (10 atoms, 405 k-points, 2,560-point k-mesh for the density of states): 87 to 88 s each on 16 vCPUs (AMD EPYC).", "Of these, the runs added for the analysis of the shells (methods run: r²SCAN) used 23 vCPU-minutes.", "Of these, the runs added for the analysis of the Fermi level (methods run: r²SCAN) used 23 vCPU-minutes.", "A calculation may also rest on runs that weren't added for it."]}}